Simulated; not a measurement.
{"material": "AuPb₂ with Fe on 2 of 8 Au sites", "family": "alloyed compounds of solder joints and wire bonds", "design": {"compound": "AuPb2", "pad_additive": "Fe", "pad_percent": 20, "solder_additive": "none", "solder_percent": 50}, "formula": "Au3FePb8", "started_from": "a measured structure of the plain compound (Wyckoff, Crystal Structures, volume 1, 1963; Crystallography Open Database 9009123)", "space_group_of_that_start": "I4/mcm", "method": "r²SCAN, at 0 K, with the cell and atoms relaxed and without spin–orbit coupling", "check_against_measurements": {"summary": "For plain compounds the change of volume passed its check against diffraction, where differences between two missed by 1.6 percentage points (root mean square, 106 crystals), or 2.1 for those of Fe and Co (19). So did an additive's effect on it in alloys without Fe or Co, missing by 0.8 in 10 series. The heat was compared with calorimetry on 52 crystals, and on 11 additions, whose effects it missed by 3.7 kJ for each mole of atoms, against a bar of 2.5, and the energy above rivals is unchecked.", "properties": {"change of volume": {"bar": "missed, with an error in an additive's effect of 1.01 percentage points in alloys with Fe or Co, the only ones that missed, against a bar of 1 and 1.7 for predicting no change", "least_change_taken_as_resolved": "2.2 percentage points"}, "heat of reaction": {"bar": "missed, with an error in a change of 11 kJ for each mole of atoms, against a bar of 8 and 27 for predicting no change", "least_change_taken_as_resolved": "11.1 kJ/mol of atoms"}}}, "warnings": "The compound is in the lowest of the ordered structures that were tried, which isn't always the one that is known, and it may form only when hot or under pressure. Most measured compounds of Cu, Ni, Fe and Co give out more heat than is calculated, so a positive heat needn't mean that one doesn't form. The rivals are the elements and a list of binary compounds, calculated in the same way, with no solid solutions or ternary compounds. Phonons aren't tested.", "volume_change_on_forming_from_the_solid_elements_percent": -2.29, "heat_of_formation_kJ_per_mole_of_atoms": 2.63, "energy_above_its_rivals_kJ_per_mole_of_atoms": 8.64, "rivals_lowest_mixture_by_shares_of_the_atoms": {"Fe": 0.083, "AuPb2": 0.25, "AuPb3": 0.667}, "largest_move_of_an_atom_on_relaxing_angstrom": 0.18, "largest_strain_of_the_cells_shape_percent": 0.1, "passes_the_test_of_stability": false, "test_of_stability": "On relaxing, no atom moves by over 0.6 Å and the cell's shape strains by at most 12%. The crystal also lies at most 5 kJ for each mole of atoms above its rivals, or, if the compound without additives already lies above its own rivals, at most 5 kJ more than that.", "volume_cubic_angstrom_per_atom": 25.541, "density_g_per_cm3": 12.485, "structure_before_relaxing": {"cell_angstrom": [[-5.1961, 5.1961, 5.6737], [5.1961, -5.1961, 5.6737], [5.1961, 5.1961, -5.6737]], "symbols": ["Au", "Au", "Pb", "Pb", "Pb", "Pb", "Au", "Au", "Pb", "Pb", "Pb", "Pb", "Au", "Au", "Pb", "Pb", "Pb", "Pb", "Fe", "Fe", "Pb", "Pb", "Pb", "Pb"], "fractional_positions": [[0.375, 0.875, 0.5], [0.125, 0.625, 0.5], [0.083, 0.75, 0.833], [0.167, -0.0, 0.667], [0.25, 0.083, 0.333], [0.0, 0.667, 0.167], [0.125, 0.125, 0.0], [0.875, 0.875, 0.0], [0.833, 0.0, 0.333], [0.917, 0.25, 0.167], [-0.0, 0.333, 0.833], [0.75, 0.917, 0.667], [0.875, 0.375, 0.5], [0.625, 0.125, 0.5], [0.583, 0.25, 0.833], [0.667, 0.5, 0.667], [0.75, 0.583, 0.333], [0.5, 0.167, 0.167], [0.625, 0.625, 0.0], [0.375, 0.375, 0.0], [0.333, 0.5, 0.333], [0.417, 0.75, 0.167], [0.5, 0.833, 0.833], [0.25, 0.417, 0.667]]}, "structure_after_relaxing": {"cell_angstrom": [[-5.1943, 5.1943, 5.6798], [5.1943, -5.1943, 5.6798], [5.1943, 5.1943, -5.6798]], "symbols": ["Au", "Au", "Pb", "Pb", "Pb", "Pb", "Au", "Au", "Pb", "Pb", "Pb", "Pb", "Au", "Au", "Pb", "Pb", "Pb", "Pb", "Fe", "Fe", "Pb", "Pb", "Pb", "Pb"], "fractional_positions": [[0.37533, 0.87533, 0.5], [0.12467, 0.62467, 0.5], [0.08715, 0.75243, 0.83957], [0.16459, 0.0098, 0.66414], [0.24757, 0.08715, 0.33472], [-0.0098, 0.65434, 0.15479], [0.1362, 0.1362, 0.0], [0.8638, 0.8638, 0.0], [0.83541, -0.0098, 0.33586], [0.91285, 0.24757, 0.16043], [0.0098, 0.34566, 0.84521], [0.75243, 0.91285, 0.66528], [0.87533, 0.37533, 0.5], [0.62467, 0.12467, 0.5], [0.5933, 0.26404, 0.85734], [0.65434, 0.49955, 0.66414], [0.73596, 0.5933, 0.32925], [0.50045, 0.16459, 0.15479], [0.6107, 0.6107, 0.0], [0.3893, 0.3893, -0.0], [0.34566, 0.50045, 0.33586], [0.4067, 0.73596, 0.14266], [0.49955, 0.83541, 0.84521], [0.26404, 0.4067, 0.67075]]}, "additives_sites": "One ordered arrangement, the lowest that the learned potential PET-MAD found on relaxing candidates. It also gave the starting volume.", "moments_from_a_parallel_start_bohr_magnetons": [0.0, 0.0, 0.0, -0.02, 0.0, -0.02, 0.01, 0.01, -0.02, 0.0, -0.02, 0.0, 0.0, 0.0, -0.03, -0.02, -0.03, -0.02, 2.93, 2.93, -0.02, -0.03, -0.02, -0.03], "unused_percentage": "Where the design's additive is \"none\", nothing is added, and the percentage beside it has no effect.", "run_times": ["search of arrangements with the learned potential PET-MAD (24 atoms): 40 s on 16 vCPUs (Intel Xeon).", "r²SCAN relaxation of the cell, 4 runs (24 atoms): 392 to 2,631 s each on 16 vCPUs (AMD EPYC, Intel Xeon)."]}